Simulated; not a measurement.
{"formula": "CrNi9Cu2", "space_group": "P4/mmm", "property": "plasma frequency and Fermi velocity", "method": {"name": "r²SCAN", "program": "The DFT code and BoltzTraP2 26.3.1", "known_error": "In our tests on 28 metals, its plasma frequencies missed the measured ones by 13% in the median and were mostly too high, most of all in the magnets Fe and FeSn, at 1.7 and 2.6 times the measured."}, "notes": ["BoltzTraP2 interpolated the bands from 980 irreducible k-points. The sums over the Fermi surface are at 300 K, without spin–orbit coupling. The plasma frequency is Drude's, unscreened. All electrons are taken to have one mean free path λ, which isn't calculated. Correlations that make electrons heavier are left out.", "These are the figures of the magnetic order that is given, and can change much with that order.", "The remaining notes are on the crystal's structure and ground state.", "r²SCAN puts the magnetic metals Cr, Fe and Co too low in energy beside many of their compounds, so one that has been made can seem unstable, most of all where that element is among its competing phases.", "r²SCAN can give a metal moments that are too large, or that the real one lacks, and can choose the wrong order."], "caution": "The crystal's structure or ground state is in some doubt; see the notes after the results.", "structure": {"cell": {"a": 3.503, "c": 10.525}, "sites": [["Cr", "1a", 0, 0, 0], ["Ni", "1c", 0.5, 0.5, 0], ["Ni", "2e", 0, 0.5, 0.5], ["Ni", "2h", 0.5, 0.5, 0.334], ["Ni", "4i", 0, 0.5, 0.1674], ["Cu", "2g", 0, 0, 0.3348]], "relaxed_in": "r²SCAN", "starting_structure": "a calculated one from the Alexandria database"}, "values": {"plasma_frequency_eV": 3.45, "rms_fermi_velocity_1e5_m_per_s": 2.66, "resistivity_times_mean_free_path_1e-16_ohm_m2": 12.3, "lowest_plasma_frequency_eV": 3.15, "highest_plasma_frequency_eV": 3.6, "resistivity_times_mean_free_path_along_best_axis_1e-16_ohm_m2": 11.3, "resistivity_times_mean_free_path_along_worst_axis_1e-16_ohm_m2": 15.1, "spin_polarisation_of_current_percent": -5}, "ground_state": {"method": "r²SCAN", "program": "dft", "energy_above_hull_meV_per_atom": 41, "magnetic_order": "ferromagnetic", "kind_of_order_is_decided_in_this_method": false}, "notes_on_the_results": {"notes": ["The plasma frequency is 3.60 eV in the ab plane and 3.15 along c, with a root mean square of 3.45.", "The resistivity times λ is 11.3 × 10⁻¹⁶ Ω m² in the ab plane and 15.1 along c, with a harmonic mean of 12.3.", "The mean plasma frequency is 2.38 eV for the majority spin and 2.51 eV for the minority spin, which add in squares. In these sums the two spins have 0.21 and 0.49 states per eV and atom, with root-mean-square velocities of 3.36 and 2.30 × 10⁵ m/s. With one relaxation time, the current's spin polarisation is 5%, in favour of the minority spin.", "The remaining notes are on the crystal's structure and ground state.", "The magnetic order is undecided, since the lowest states are too close to rank with confidence."]}, "run_times": {"this_property": ["r²SCAN single point with band energies, 11 runs (12 atoms, 800 k-points, spin-polarised): from 16 s (bands at 164 k-points) to 52 s (bands at 72 k-points) on 16 vCPUs, summing to 6.0 min.", "BoltzTraP2, band interpolation and Boltzmann transport, 4 runs (12 atoms, 28 bands): from 9 s (72 irreducible k-points) to 18 s (980 irreducible k-points) on 4 vCPUs (AMD EPYC), summing to 49 s.", "Together these used 1.7 vCPU-hours."]}}